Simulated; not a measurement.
{"formula": "Rb5SmO4", "space_group": "Pmmn", "property": "electric field gradients and quadrupole couplings", "method": {"name": "r²SCAN+rVV10", "program": "our DFT code", "known_error": "In our tests on 74 crystals, 83 quadrupole couplings of various elements lay typically 10% from the measured ones, and within 25% four times in five, though small ones can be far off."}, "notes": ["The gradients are for atoms at rest. Vzz is the tensor's principal value of largest size. A coupling is the size of eQVzz/h, for the isotope's tabulated quadrupole moment Q (Stone, IAEA, INDC(NDS)-0833, 2021). A site's number counts its element's sites in the structure's order.", "Any hyperfine field from the 4f moments of Sm is left out.", "The remaining notes are on the crystal's structure and ground state.", "Sm is calculated as trivalent, with its 4f electrons held in the core, so their moment and levels are left out. Its PAW file is pslibrary's, regenerated with an added f projector that was set by agreement with VASP.", "Sm's empty 4f level may really lie below the conduction band, and narrow the gap.", "The gap in r²SCAN+rVV10 is typically 20 to 30% too narrow, by our tests."], "caution": "Some of these results are doubtful; see the notes after them.", "structure": {"origin_choice": 2, "cell": {"a": 8.519, "b": 8.985, "c": 6.56}, "sites": [["Rb", "2a", 0.25, 0.25, 0.1707], ["Rb", "8g", 0.0143, 0.5608, 0.2594], ["Sm", "2b", 0.25, 0.75, 0.7848], ["O", "4e", 0.25, 0.5406, 0.9668], ["O", "4f", 0.5287, 0.25, 0.393]], "relaxed_in": "r²SCAN+rVV10", "starting_structure": "a calculated one from the Alexandria database"}, "values": {"sites": {"Rb1": {"Vzz_1e21_V_per_m2": -3.12, "asymmetry": 0.87, "Vzz_axis": "along a", "isotope": "87Rb", "quadrupole_coupling_size_MHz": 10.1, "highest_NQR_line_MHz": 5.64}, "Rb2": {"Vzz_1e21_V_per_m2": 8.98, "asymmetry": 0.55, "Vzz_axis": "at 87° to its shortest bond (to O)", "isotope": "87Rb", "quadrupole_coupling_size_MHz": 29.0, "highest_NQR_line_MHz": 15.2}, "Sm": {"Vzz_1e21_V_per_m2": null}, "O1": {"Vzz_1e21_V_per_m2": 2.08, "asymmetry": 0.56, "isotope": "17O", "quadrupole_coupling_size_MHz": 1.29, "highest_NQR_line_MHz": 0.367}, "O2": {"Vzz_1e21_V_per_m2": -1.4, "asymmetry": 0.57, "isotope": "17O", "quadrupole_coupling_size_MHz": 0.865, "highest_NQR_line_MHz": 0.246}}}, "ground_state": {"method": "r²SCAN+rVV10", "program": "our DFT code", "energy_above_hull_meV_per_atom": 28, "magnetic_order_without_4f_moments": "none"}, "notes_on_the_results": {"notes": ["In 10²¹ V/m², Vzz comes out as +8.44 (asymmetry 0.38) at Sm. That isn't given as a value, since the 4f electrons are frozen as a round shell, which leaves out their own gradient.", "Where the asymmetry is near 1, Vzz's sign and axis say little."]}, "run_times": {"this_property": ["Our DFT code, r²SCAN+rVV10 single point with electric field gradients (20 atoms, 72 k-points): 14 s on 16 vCPUs (Intel Xeon)."]}}